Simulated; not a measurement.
{"title": "On β-ZrF₄(100) with one added ZrF₄ unit, SiCl₄ hands one Cl to one Zr atom that has 2 already, and leaves with one of the surface's halogen atoms", "sort": "barrier of a ligand exchange", "process": "A model of a step in thermal atomic layer etching. Materials and reagents are varied systematically, so this pair needn't be a known or workable etch.", "equation": "F* + SiCl₄ → Cl* + SiFCl₃", "notation": "A star marks what is bound to the surface. Each gas is the one written molecule, though some would condense or form dimers, as those of Al and Ga do strongly.", "surface": "β-ZrF₄(100) with one added ZrF₄ unit. The reacting atom is the added Zr. Before any exchange it has 6 F as neighbours, of which 2 F are terminal. Only paths that hand the ligand to that atom were searched. It already carries 2 Cl in place of as many of the surface's F, in the lowest form that a search with the potential and DFT's relaxations found.", "series": [{"series": "On fluorides and fluorinated surfaces, SiCl₄ hands one Cl to a metal atom that has 2 already, and leaves with one of the surface's halogen atoms", "what_changes": "the surface", "here": "β-ZrF₄(100) with one added ZrF₄ unit"}, {"series": "On β-ZrF₄(100) with one added ZrF₄ unit, a reagent hands one Cl to one Zr atom that has 2 already, and leaves with one of the surface's halogen atoms", "what_changes": "the reagent", "here": "SiCl₄"}, {"series": "On β-ZrF₄(100) with one added ZrF₄ unit, SiCl₄ hands one Cl after another to one Zr atom", "what_changes": "the number that the atom has already", "here": 2}], "method": {"slab": "The slab was cut from the crystal, at r²SCAN+rVV10's lattice, as a stoichiometric and nonpolar one whose ending the learned potential PET-MAD chose. Both its sides were relaxed in r²SCAN+rVV10 before its lowest atoms were held. One formula unit was then put on top, in the lowest place that the potential found, as a model of a rough surface. A search with that potential then led to a lower form of its top, which DFT confirmed and relaxed. For this record DFT relaxed all but the 54 held atoms of the slab's 165 (Zr₃₃Cl₂F₁₃₀), in a periodic cell of 12.59 by 12.59 Å at 75° (1.54 nm²) that is 32.5 Å high.", "dft": "Plane-wave PAW DFT, with a cutoff of 570 eV (around which the plane waves fade out), the Γ point alone, Gaussian smearing of 0.02 eV and a dipole correction. Each gas is one molecule in a box, at the same cutoff. Structures were converged on r²SCAN+rVV10's own forces, to 0.03 eV/Å unless a doubt says otherwise, by our optimiser, in which a learned potential only chooses the next point. Each energy is then a single point with a search for lower electronic states, magnetic ones included. The values in HSE06-D3(BJ), rev-vdW-DF2, RPBE and ωB97M-V are such single points on r²SCAN+rVV10's structures, and not those methods' own minima or saddles. RPBE has no dispersion term, so can put a state that dispersion binds, as it does a large adsorbed molecule, far too high.", "search": "Paths were searched with the potential PET-MAD (PET-MAD-S 1.6, learned from r²SCAN without spin), with D3(BJ) added. From 64 choices of reacting atoms it relaxed 195 poses with the bonds half made, tried to climb from 18 of them to saddles, and drove the bonds from 20 other starts, and found 24 paths, repeats included. The choices were of these sorts: Si goes to a bridging F of the same Zr atom; Si goes to a terminal F that isn't bonded to that Zr atom; Si goes to a bridging F that isn't bonded to that Zr atom. 3 of the lowest paths were then tried in DFT. The record gives one that runs downhill from the gas if there is one, and otherwise the lowest, preferring those without side reactions. Each saddle has a negative curvature in DFT, and was followed down on both sides. A lower path, or another reaction altogether, may exist. Any barrier between the gas and the path's start wasn't searched for in DFT. Where a path's products lie above its saddle, it was ranked mostly by their energy in the potential. The potential also searched for deeper bound states, from about 30 starts in which the ligand had already passed. In r²SCAN+rVV10, none had a rise to the products over 0.1 eV above the path's largest.", "zero_point_terms": "They are harmonic, from the vibrations of 14 atoms at and around the reacting bonds, with all the others held.", "warnings": "The optimiser's points go through the program's interface for dynamics, which can warn of a trajectory's energy whenever the search jumps to an unrelated structure. A real change of electronic state at a given structure shows against its single point, and is then listed as a doubt."}, "known_errors": ["This sort missed our check against the temperatures at which chlorosilanes begin to exchange Cl for F on fluoride powders, which tests only an order. Over 14 cases, the path's highest point over the free reagent in r²SCAN+rVV10 put 16 of 22 like pairs (73%) in the measured order, where the mark was 75% and chance gives 50%. No other reagent or sort of surface was tested. Si(CH₃)₄, which doesn't react, lay above SiCl₄ on 5 of the 5 fluorides that have both values, where the mark was 5 of 6. No single step's measured barrier was found.", "A search with twice the effort and another seed led DFT to a highest saddle or a product over 0.1 eV lower in 8 of 28 repeated cases (by up to 1.19 eV), and to another sort of outcome in 3. On bare oxides alone, it found a lower one in 4 of 7. A finer k-mesh changed 14 cases' energies by 0.003 eV on average (0.4% of their mean size), and by at most 0.01.", "Molecules and crystals passed our check of the changes between like cases, against measured or tabulated enthalpies, which include the vibrations that these energies lack. r²SCAN+rVV10's mean errors, with their shares of the enthalpies' mean size, were 0.17 eV (5%) for 19 sublimations of halides, 0.10 eV (9%) for 13 gaseous dimers and adducts, 0.31 eV (33%) for 9 gas reactions that each exchange two to four F for Cl (half of it from InF₃ alone) and 0.33 eV (35%) for 4 reactions that form gaseous acetylacetonates. In the first two groups its values mostly lie above the enthalpies. On r²SCAN+rVV10's structures the four shares were 4, 8, 50 and 52% in HSE06-D3(BJ); 11, 10, 39 and 46% in rev-vdW-DF2; 43, 42, 41 and 53% in RPBE; 4, 5, 35 and 24% in ωB97M-V.", "Energies are electronic ones, extrapolated to no smearing, with no zero-point, thermal or entropy terms and no spin–orbit coupling. They hold for this slab and coverage, and the slab's size wasn't varied for this case."], "doubts": ["Some of these results are doubtful; see the notes after them."], "reacting_bonds": {"site_and_mechanism": "Si goes to a terminal F that isn't bonded to that Zr atom", "bonds_to_form": ["Cl167–Zr161", "Si166–F149"], "bonds_to_break": ["Si166–Cl167"]}, "outcome": "One saddle was found on the path. The step's largest rise is from the adsorbed complex to the products apart.", "values": [{"quantity": "barrier", "definition": "The energy of the saddle less that of the adsorbed complex. The path itself starts 0.11 eV above the latter, and no barrier between those two was calculated.", "eV": {"r²SCAN+rVV10": 0.78, "HSE06-D3(BJ)": 0.79, "rev-vdW-DF2": 0.82, "RPBE": 1.15, "ωB97M-V": 0.79}, "agreement": "The slab's 4 methods with dispersion span 0.04 eV, or 5% of r²SCAN+rVV10's value.", "zero_point_term_to_add_eV": {"r²SCAN+rVV10": 0.0}}, {"quantity": "saddle's energy from the gas", "definition": "The energy of the saddle less that of the reactants apart. It's negative where the saddle lies below the gas's level.", "eV": {"r²SCAN+rVV10": 0.18, "HSE06-D3(BJ)": 0.21, "rev-vdW-DF2": 0.44, "RPBE": 1.92, "ωB97M-V": 0.15}, "agreement": "The slab's 4 methods with dispersion agree on the sign, and span 0.29 eV, or 161% of r²SCAN+rVV10's value. RPBE, without dispersion, has the same sign as r²SCAN+rVV10.", "zero_point_term_to_add_eV": {"r²SCAN+rVV10": 0.02}}, {"quantity": "reverse barrier", "definition": "The energy of the saddle less that of the path's end.", "eV": {"r²SCAN+rVV10": 0.33, "HSE06-D3(BJ)": 0.35, "rev-vdW-DF2": 0.36, "RPBE": 0.59, "ωB97M-V": 0.28}, "agreement": "The slab's 4 methods with dispersion span 0.08 eV, or 24% of r²SCAN+rVV10's value.", "zero_point_term_to_add_eV": {"r²SCAN+rVV10": -0.01}}, {"quantity": "largest rise", "definition": "Each method's own largest rise from one state to a later one, between the reactants and the products, among the states that it calculated. In r²SCAN+rVV10 it's from the adsorbed complex to the products apart.", "eV": {"r²SCAN+rVV10": 1.03, "HSE06-D3(BJ)": 0.94, "rev-vdW-DF2": 0.82, "RPBE": 1.92, "ωB97M-V": 1.12}, "agreement": "The slab's 4 methods with dispersion span 0.30 eV, or 29% of r²SCAN+rVV10's value.", "zero_point_term_to_add_eV": {"r²SCAN+rVV10": -0.02}}, {"quantity": "adsorption energy", "definition": "The energy of the adsorbed complex less that of the reactants apart. It's negative where the gas binds, before it reacts. Only places near the reacting sites were searched.", "eV": {"r²SCAN+rVV10": -0.6, "HSE06-D3(BJ)": -0.59, "rev-vdW-DF2": -0.39, "RPBE": 0.77, "ωB97M-V": -0.64}, "agreement": "The slab's 4 methods with dispersion agree on the sign, and span 0.25 eV, or 42% of r²SCAN+rVV10's value. RPBE, without dispersion, has the opposite sign to r²SCAN+rVV10.", "zero_point_term_to_add_eV": {"r²SCAN+rVV10": 0.02}}, {"quantity": "reaction energy", "definition": "The energy of the products apart less that of the reactants apart. It's negative where the step releases energy. The surface after was relaxed from this path's end, and may not be in its lowest form.", "eV": {"r²SCAN+rVV10": 0.42, "HSE06-D3(BJ)": 0.35, "rev-vdW-DF2": 0.32, "RPBE": 0.1, "ωB97M-V": 0.48}, "agreement": "The slab's 4 methods with dispersion agree on the sign, and span 0.16 eV, or 38% of r²SCAN+rVV10's value. RPBE, without dispersion, has the same sign as r²SCAN+rVV10.", "zero_point_term_to_add_eV": {"r²SCAN+rVV10": 0.0}}, {"quantity": "reaction energy before anything leaves", "definition": "The energy of the path's end less that of the reactants apart.", "eV": {"r²SCAN+rVV10": -0.15, "HSE06-D3(BJ)": -0.14, "rev-vdW-DF2": 0.08, "RPBE": 1.33, "ωB97M-V": -0.14}, "agreement": "The slab's 4 methods with dispersion disagree on the sign, and span 0.23 eV, or 153% of r²SCAN+rVV10's value. RPBE, without dispersion, has the opposite sign to r²SCAN+rVV10.", "zero_point_term_to_add_eV": {"r²SCAN+rVV10": 0.03}}, {"quantity": "desorption energy of what leaves", "definition": "The energy of the products apart less that of the path's end. It includes the surface's relaxation afterwards, and no barrier to it was searched for.", "eV": {"r²SCAN+rVV10": 0.58, "HSE06-D3(BJ)": 0.49, "rev-vdW-DF2": 0.24, "RPBE": -1.23, "ωB97M-V": 0.61}, "agreement": "The slab's 4 methods with dispersion agree on the sign, and span 0.37 eV, or 64% of r²SCAN+rVV10's value. RPBE, without dispersion, has the opposite sign to r²SCAN+rVV10.", "zero_point_term_to_add_eV": {"r²SCAN+rVV10": -0.03}}, {"quantity": "reaction energy once the surface has settled", "definition": "The same equation's energy, with the surface after in the lowest form that a separate search found for the ligand on that atom. It was relaxed by DFT, at a cutoff of 570 eV throughout, and no path to it was calculated. This record's doubts don't cover that form.", "eV": {"r²SCAN+rVV10": -0.25, "rev-vdW-DF2": -0.23, "RPBE": -0.15, "HSE06-D3(BJ)": -0.3, "ωB97M-V": -0.23}, "agreement": "The slab's 4 methods with dispersion agree on the sign, and span 0.07 eV, or 28% of r²SCAN+rVV10's value. RPBE, without dispersion, has the same sign as r²SCAN+rVV10."}], "rate_constants": {"about": "log₁₀ of rates in s⁻¹ over one saddle at one site, by harmonic transition-state theory. Each takes its method's energies, and r²SCAN+rVV10's quantum vibrations of the atoms that the zero-point terms cover, with those under 50 cm⁻¹ raised to that. The spread is that of the methods with dispersion. It isn't the whole error, since tunnelling, other paths, anharmonic motion and the other atoms' entropy are left out. None is given where a barrier is too low for the theory, or from a molecule that the method binds by under 3kT. They haven't been checked against measurements, and aren't rates of growth or etching.", "tables": [{"of": "From the gas over the saddle. It's for a free site and an ideal gas at 1 Torr, and holds while adsorbed molecules mostly desorb again. None is given where they would mostly fill the site. The products lie above this saddle, so the whole step can be far slower.", "rates": [{"celsius": 150, "log10_per_second": {"r²SCAN+rVV10": -2.8, "HSE06-D3(BJ)": -3.2, "rev-vdW-DF2": -5.9, "RPBE": -23.5, "ωB97M-V": -2.4}, "spread_in_decades": 3.5}, {"celsius": 250, "log10_per_second": {"r²SCAN+rVV10": -2.3, "HSE06-D3(BJ)": -2.5, "rev-vdW-DF2": -4.7, "RPBE": -19.0, "ωB97M-V": -1.9}, "spread_in_decades": 2.8}, {"celsius": 350, "log10_per_second": {"r²SCAN+rVV10": -1.8, "HSE06-D3(BJ)": -2.1, "rev-vdW-DF2": -3.9, "RPBE": -15.9, "ωB97M-V": -1.6}, "spread_in_decades": 2.3}]}, {"of": "From the adsorbed complex over the saddle. The molecule can desorb instead, so this doesn't rank gases by how readily they react. The products lie above this saddle, so the whole step can be far slower.", "rates": [{"celsius": 150, "log10_per_second": {"r²SCAN+rVV10": 2.2, "HSE06-D3(BJ)": 2.0, "rev-vdW-DF2": 1.7, "RPBE": null, "ωB97M-V": 2.1}, "spread_in_decades": 0.5}, {"celsius": 250, "log10_per_second": {"r²SCAN+rVV10": 3.9, "HSE06-D3(BJ)": 3.8, "rev-vdW-DF2": 3.6, "RPBE": null, "ωB97M-V": 3.9}, "spread_in_decades": 0.3}, {"celsius": 350, "log10_per_second": {"r²SCAN+rVV10": 5.1, "HSE06-D3(BJ)": 5.1, "rev-vdW-DF2": 4.8, "RPBE": null, "ωB97M-V": 5.1}, "spread_in_decades": 0.3}]}, {"of": "Backwards from the path's end over the saddle. The molecule can desorb instead, so this doesn't rank gases by how readily they react.", "rates": [{"celsius": 150, "log10_per_second": {"r²SCAN+rVV10": 7.8, "HSE06-D3(BJ)": 7.6, "rev-vdW-DF2": 7.5, "RPBE": null, "ωB97M-V": 8.4}, "spread_in_decades": 0.9}, {"celsius": 250, "log10_per_second": {"r²SCAN+rVV10": 8.6, "HSE06-D3(BJ)": 8.4, "rev-vdW-DF2": 8.3, "RPBE": null, "ωB97M-V": 9.0}, "spread_in_decades": 0.7}, {"celsius": 350, "log10_per_second": {"r²SCAN+rVV10": 9.0, "HSE06-D3(BJ)": 8.9, "rev-vdW-DF2": 8.9, "RPBE": null, "ωB97M-V": 9.5}, "spread_in_decades": 0.6}]}]}, "states": {"about": "All of these are r²SCAN+rVV10's, unless a key names another method. An atom's number is its place in the cell, and a bonded neighbour is any atom within about 1.3 times the sum of the covalent radii, which at a saddle can be a mere contact. Energies count from the surface before the step, with any arriving gas far away. An imaginary wavenumber is from DFT's curvature along a direction that the optimiser's model gave, so its size is a lower limit. A slab's gap and edges are those of the whole thin slab at its k-points, surface states and underside included, so they aren't the material's own. Where a molecule has no bound empty level, its LUMO is a state of its box. The dipole is the whole cell's, and is positive where its positive end is on top. A bond is called parted once it's over a fifth longer than at first, so its atoms can still be bonded neighbours.", "in_order": [{"state": "the surface before the step", "is": "a minimum", "bonded_neighbours_Å": {"F149": "Zr26 1.89", "Zr161": "F163 2.08, F146 2.08, F141 2.15, F162 2.16, Cl165 2.33, Cl164 2.34"}, "bader_charges_e": {"F149": -0.66, "Zr161": 2.67}, "gap_eV": {"r²SCAN+rVV10": 3.13, "HSE06-D3(BJ)": 4.11}, "band_edges_from_the_vacuum_eV": {"r²SCAN+rVV10": {"highest_filled": -8.46, "lowest_empty": -5.33}, "HSE06-D3(BJ)": {"highest_filled": -9.09, "lowest_empty": -4.98}}, "dipole_e_Å": -0.05}, {"state": "the arriving gas", "is": "a molecule of SiCl₄", "lengths_Å": {"Si166–Cl167": 2.02}, "bonded_neighbours_Å": {"Si166": "Cl170 2.02, Cl167 2.02, Cl168 2.02, Cl169 2.02", "Cl167": "Si166 2.02"}, "bader_charges_e": {"Si166": 3.03, "Cl167": -0.76}, "homo_lumo_gap_eV": {"r²SCAN+rVV10": 7.08, "HSE06-D3(BJ)": 7.89}}, {"state": "the adsorbed complex", "is": "a minimum off the path, the lowest that was found with the gas whole, which may lie at another site", "energy_eV": -0.6, "lengths_Å": {"Si166–Cl167": 2.01, "Cl170–Zr21": 3.28, "Cl170–Zr29": 3.74}, "bonded_neighbours_Å": {"Zr21": "F142 1.88, F111 2.03, F128 2.07, F141 2.10, F127 2.11, F114 2.15, F110 2.22", "Zr29": "F147 1.88, F125 2.06, F129 2.07, F131 2.09, F134 2.11, F140 2.11, F130 2.19", "Si166": "Cl169 2.00, Cl167 2.01, Cl168 2.02, Cl170 2.08", "Cl167": "Si166 2.01", "Cl170": "Si166 2.08"}, "bader_charges_e": {"Zr21": 2.9, "Zr29": 2.9, "Si166": 3.03, "Cl167": -0.74, "Cl170": -0.76, "sum over the atoms from the gas": 0.07}, "gap_eV": {"r²SCAN+rVV10": 3.15, "HSE06-D3(BJ)": 4.13}, "dipole_e_Å": 0.18}, {"state": "the path's start", "is": "a minimum", "energy_eV": -0.5, "lengths_Å": {"Cl167–Zr161": 4.06, "Si166–F149": 3.16, "Si166–Cl167": 2.02}}, {"state": "the saddle", "is": "a saddle", "energy_eV": 0.18, "lengths_Å": {"Cl167–Zr161": 2.81, "Si166–F149": 1.77, "Si166–Cl167": 2.22}, "angles_deg": {"Si166–Cl167–Zr161": 123, "Cl167–Si166–F149": 83}, "imaginary_wavenumber_per_cm": 32, "bonded_neighbours_Å": {"F149": "Si166 1.77, Zr26 2.14", "Zr161": "F146 2.12, F163 2.18, F141 2.18, F162 2.28, Cl165 2.34, Cl164 2.34, Cl167 2.81", "Si166": "F149 1.77, Cl170 2.03, Cl169 2.06, Cl168 2.17, Cl167 2.22", "Cl167": "Si166 2.22, Zr161 2.81"}, "bader_charges_e": {"F149": -0.85, "Zr161": 2.63, "Si166": 3.05, "Cl167": -0.7}, "gap_eV": {"r²SCAN+rVV10": 2.72, "HSE06-D3(BJ)": 3.74}, "dipole_e_Å": -0.22}, {"state": "the path's end", "is": "a minimum", "energy_eV": -0.15, "lengths_Å": {"Cl167–Zr161": 2.37, "Si166–F149": 1.61, "Si166–Cl167": 3.5}, "bonded_neighbours_Å": {"F149": "Si166 1.61", "Zr161": "F163 2.23, F162 2.34, F141 2.37, F146 2.41, Cl164 2.33, Cl165 2.35, Cl167 2.37", "Si166": "F149 1.61, Cl169 1.99, Cl170 1.99, Cl168 2.05", "Cl167": "Zr161 2.37"}, "bader_charges_e": {"F149": -0.87, "Zr161": 2.55, "Si166": 3.13, "Cl167": -0.6}, "gap_eV": {"r²SCAN+rVV10": 2.57, "HSE06-D3(BJ)": 3.52}, "dipole_e_Å": -0.11, "other_bonds_since_the_reactants": "Zr29–Cl168 formed, and Zr26–F149 parted"}, {"state": "the surface after the step", "is": "a minimum", "lengths_Å": {"Cl167–Zr161": 2.35}, "bonded_neighbours_Å": {"Zr161": "F163 2.26, F162 2.32, F141 2.46, F146 2.52, Cl164 2.33, Cl165 2.34, Cl167 2.35", "Cl167": "Zr161 2.35"}, "bader_charges_e": {"Zr161": 2.52, "Cl167": -0.57}, "gap_eV": {"r²SCAN+rVV10": 2.52, "HSE06-D3(BJ)": 3.46}, "band_edges_from_the_vacuum_eV": {"r²SCAN+rVV10": {"highest_filled": -8.28, "lowest_empty": -5.76}, "HSE06-D3(BJ)": {"highest_filled": -8.89, "lowest_empty": -5.43}}, "dipole_e_Å": -0.39, "other_bonds_since_the_reactants": "F146–Zr161 parted"}, {"state": "the leaving gas", "is": "a molecule of SiCl₃F", "lengths_Å": {"Si166–F149": 1.57}, "bonded_neighbours_Å": {"F149": "Si166 1.57", "Si166": "F149 1.57, Cl168 2.01, Cl170 2.01, Cl169 2.01"}, "bader_charges_e": {"F149": -0.86, "Si166": 3.14}, "homo_lumo_gap_eV": {"r²SCAN+rVV10": 7.46, "HSE06-D3(BJ)": 8.19}}]}, "structures": {"about": "Positions in Å of the reacting groups and the atoms that hold them, with the vacuum along +z. The minima and saddles are r²SCAN+rVV10's. The slab is periodic in its plane, so two bonded atoms may be printed a cell apart.", "the path's start": "Zr26 12.33 7.22 17.09; Zr29 15.94 5.13 17.04; F141 8.11 9.48 18.43; F146 10.47 7.75 18.15; F149 12.82 7.48 18.90; Zr161 9.55 8.66 19.76; F162 10.66 10.32 18.88; F163 8.19 7.12 19.40; Cl164 8.73 10.14 21.38; Cl165 10.68 7.27 21.26; Si166 14.86 8.70 20.98; Cl167 13.19 9.83 21.13; Cl168 15.48 8.74 18.99; Cl169 16.33 9.48 22.11; Cl170 14.52 6.79 21.48", "the saddle": "Zr26 12.36 7.23 17.06; Zr29 15.93 5.10 17.10; F141 8.19 9.51 18.55; F146 10.92 7.65 18.52; F149 13.32 8.14 18.73; Zr161 9.71 8.72 19.89; F162 10.71 10.39 18.71; F163 8.42 7.15 19.10; Cl164 9.04 10.46 21.30; Cl165 9.80 7.14 21.61; Si166 14.05 8.08 20.35; Cl167 12.27 9.29 20.89; Cl168 15.88 8.11 19.19; Cl169 15.01 8.75 22.05; Cl170 13.51 6.16 20.71", "the path's end": "Zr26 12.32 7.20 17.05; Zr29 15.92 5.08 17.14; F141 8.03 9.69 18.70; F146 11.33 7.54 18.72; F149 13.83 8.41 19.06; Zr161 9.67 8.66 20.06; F162 10.58 10.34 18.71; F163 8.72 7.33 18.54; Cl164 8.27 9.76 21.58; Cl165 9.60 6.61 21.22; Si166 14.58 7.70 20.28; Cl167 11.63 9.35 21.21; Cl168 16.36 7.18 19.42; Cl169 15.00 8.91 21.80; Cl170 13.51 6.10 20.81"}, "notes_on_the_results": {"doubts": ["This path leaves the surface 0.67 eV above its lowest form, so its reaction energy, and any rise to its products, overstate what the exchange has to cost."]}, "run_times": ["search for low forms with the learned potential PET-MAD and D3(BJ), 3 runs (165 atoms): 2,337 to 3,860 s each on 16 vCPUs (AMD EPYC).", "r²SCAN+rVV10 relaxation, with the learned potential PET-MAD choosing the steps, 17 runs (165 to 170 atoms): 64 to 227 s each on 16 vCPUs (AMD EPYC, AMD EPYC 9755, Intel Xeon, Intel Xeon 6975P-C).", "r²SCAN+rVV10 single point, with a search for lower electronic states, 20 runs (165 to 170 atoms): 137 to 327 s each on 16 vCPUs (AMD EPYC, AMD EPYC 9755, Intel Xeon, Intel Xeon 6975P-C).", "search for a molecule's low forms with the learned potential OrbMol-v2, 2 runs (5 atoms): 13 to 18 s each on 8 vCPUs (AMD EPYC).", "search for the step's paths with the learned potential PET-MAD and D3(BJ) (170 atoms): 8,304 s on 16 vCPUs (AMD EPYC).", "r²SCAN+rVV10 relaxation of a molecule in the DFT code, with the learned potential PET-MAD choosing the steps, 3 runs (5 atoms): 16 to 41 s each on 8 vCPUs (AMD EPYC, Intel Xeon).", "r²SCAN+rVV10 single point of a molecule in the DFT code, with a search for lower electronic states, 5 runs (5 atoms): 22 to 44 s each on 8 vCPUs (AMD EPYC, Intel Xeon).", "r²SCAN+rVV10 search for saddles and their ends in the DFT code, with the learned potential PET-MAD choosing the steps (170 atoms): 2,426 s on 16 vCPUs (Intel Xeon).", "rev-vdW-DF2 single point of a molecule in the DFT code, with a search for lower electronic states, 4 runs (5 atoms): 15 to 26 s each on 8 vCPUs (AMD EPYC).", "RPBE single point of a molecule in the DFT code, with a search for lower electronic states, 4 runs (5 atoms): 8 to 12 s each on 8 vCPUs (AMD EPYC).", "HSE06-D3(BJ) single point of a molecule in the DFT code, with a search for lower electronic states, 4 runs (5 atoms): 16 to 29 s each on 8 vCPUs (AMD EPYC).", "ωB97M-V single point of a molecule in the DFT code, with a search for lower electronic states, 4 runs (5 atoms): 55 to 99 s each on 8 vCPUs (AMD EPYC).", "rev-vdW-DF2 single point, with a search for lower electronic states, 4 runs (165 atoms): 106 to 434 s each on 16 vCPUs (AMD EPYC, Intel Xeon).", "RPBE single point, with a search for lower electronic states, 4 runs (165 atoms): 58 to 99 s each on 16 vCPUs (AMD EPYC).", "HSE06-D3(BJ) single point, with a search for lower electronic states (165 atoms): 23 s on one H100.", "ωB97M-V single point, with a search for lower electronic states (165 atoms): 94 s on one H100.", "rev-vdW-DF2 single points on 4 structures in the DFT code, with a search for lower electronic states (170 atoms): 457 s on 16 vCPUs (Intel Xeon 6975P-C).", "RPBE single points on 4 structures in the DFT code, with a search for lower electronic states (170 atoms): 311 s on 16 vCPUs (AMD EPYC).", "HSE06-D3(BJ) single points on 4 structures in the DFT code, with a search for lower electronic states (170 atoms): 91 s on one H100.", "ωB97M-V single points on 4 structures in the DFT code, with a search for lower electronic states (170 atoms): 250 s on one H100.", "r²SCAN+rVV10 force constants by finite differences in the DFT code, 5 runs (165 to 170 atoms): 1,121 to 3,820 s each on 16 vCPUs (AMD EPYC, Intel Xeon, Intel Xeon 6975P-C).", "r²SCAN+rVV10 force constants by finite differences in the DFT code, 2 runs (5 atoms): 74 to 100 s each on 8 vCPUs (AMD EPYC).", "search for bound states with the learned potential PET-MAD and D3(BJ) (170 atoms): 366 s on 16 vCPUs (Intel Xeon).", "HSE06-D3(BJ) single point, with a search for lower electronic states, 3 runs (165 atoms): 21 to 30 s each on one H200.", "ωB97M-V single point, with a search for lower electronic states, 3 runs (165 atoms): 69 to 74 s each on one H200.", "r²SCAN+rVV10 relaxation of a molecule in the DFT code, with the learned potential OrbMol-v2 choosing the steps, 2 runs (5 atoms): 16 to 17 s each on 16 vCPUs (AMD EPYC)."]}